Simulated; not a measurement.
{"formula": "La2IrBr", "space_group": "R-3m", "property": "Mössbauer parameters", "of": {"nucleus": "193Ir"}, "method": {"name": "r²SCAN+rVV10", "program": "dft", "known_error": "These runs use's own PAW data, which differ from the ground state's."}, "notes": ["Spin–orbit coupling is left out, which can move the gradients at and beside Ir. In our tests it moved some heavy elements' by next to nothing, and Bi's in Bi₂Se₃ by over half."], "values": {"sites": {"Ir": {"isomer_shift_mm_per_s": 3.78, "quadrupole_splitting_mm_per_s": -2.41, "Vzz_1e21_V_per_m2": -15.6, "asymmetry": 0, "Vzz_axis": "along c"}}}, "structure": {"cell": {"a": 4.172, "c": 23.392}, "sites": [["La", "6c", 0, 0, 0.2674], ["Ir", "3a", 0, 0, 0], ["Br", "3b", 0, 0, 0.5]], "relaxed_in": "r²SCAN+rVV10", "starting_structure": "a calculated one from the Alexandria database"}, "ground_state": {"method": "r²SCAN+rVV10", "program": "dft", "energy_above_hull_meV_per_atom": 0, "magnetic_order": "none"}, "notes_on_the_results": {"notes": ["The parameters are for atoms at rest. Velocities are for the γ ray of 73 keV. The splitting has the sign of eQVzz, for the ground level's tabulated quadrupole moment Q of +751 mb (Stone, IAEA, INDC(NDS)-0833, 2021).", "By Löwdin's projections in the DFT code, Ir's d orbitals hold 8.11 electrons, and dxy + dx²−y² − (dxz + dyz)/2 − dz² is −0.01, with z along the axis of Vzz. These counts move charge from anions to cations, so they compare only between sites with like neighbours, and to about 0.03 electron. A positive imbalance makes Vzz more positive, but uneven p orbitals, which aren't counted, often outweigh it.", "The isomer shift is against Ir metal, from the density at the nucleus by a straight line that is fitted to the measured shifts of 7 sites. So few sites make the known error itself unsure, and five of them are complex ions, which we calculated in salts of our own choice."]}, "run_times": {"this_property": ["r²SCAN+rVV10 single point with electric field gradients (4 atoms, 10,584 k-points): 3.9 min on 4 vCPUs (Intel Xeon).", "r²SCAN+rVV10 single point with electric field gradients on a coarser k-mesh as a check (4 atoms, 4,000 k-points): 99 s on 4 vCPUs (Intel Xeon).", "r²SCAN+rVV10 single point (4 atoms, 2,048 k-points): 32 s on 4 vCPUs (Intel Xeon).", "Together these used 24 vCPU-minutes."]}}